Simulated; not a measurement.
{"title": "First ligand exchange, on AlN(10-10), with one NH₂ on each top Al and one H on each top N: MgCp₂ binds at N–H and loses Cp as CpH", "sort": "first ligand exchange", "process": "Steps of this sort occur in a precursor's half-cycle of atomic layer deposition. These molecules and this surface are one of many combinations that were calculated for comparison, and need not be a working process.", "equation": "N–H* + MgCp₂ → N–Mg(C₅H₅)* + CpH", "notation": "A star marks what is bound to the surface. Cp is cyclopentadienyl.", "surface": "AlN(10-10), with one NH₂ on each top Al and one H on each top N", "molecules": ["MgCp₂, bis(cyclopentadienyl)magnesium", "CpH, cyclopentadiene"], "series": [{"series": "on several surfaces: MgCp₂ binds at X–H and loses Cp as CpH", "what_changes": "the surface", "here": "AlN(10-10), with one NH₂ on each top Al and one H on each top N"}], "method": {"slab": "The slab was cut from the bulk crystal, with 4 bilayers and the same ending on its back. That and the lowest 2 bilayers are held. The best arrangements from annealing with the learned potential PET-MAD-S were at most 0.01 eV lower in DFT. The cell has r²SCAN+rVV10's own lattice constants. For this record DFT relaxed all but the 72 held atoms of the slab's 144 (Al₄₈N₆₀H₃₆), in a periodic cell of 10.56 by 9.95 Å at 118° (0.93 nm²) that is 32.5 Å high.", "dft": "Plane-wave PAW DFT in our DFT code, with a cutoff of 510 eV (around which the plane waves fade out), the Γ point alone, Gaussian smearing of 0.01 eV and a dipole correction. Each gas is one molecule in a box, at the same cutoff. Structures were converged on r²SCAN+rVV10's own forces, to 0.03 eV/Å unless a doubt says otherwise, by our optimiser, in which a learned potential only chooses the next point. Each energy is then a single point with a search for lower electronic states, magnetic ones included. The values in HSE06-D3(BJ), rev-vdW-DF2, RPBE and ωB97M-V are such single points on r²SCAN+rVV10's structures, and not those methods' own minima or saddles. RPBE has no dispersion term, so can put a state that dispersion binds, as it does a large adsorbed molecule, far too high.", "search": "Paths were searched with the potential PET-MAD (PET-MAD-S 1.6, learned from r²SCAN without spin), with D3(BJ) added. From 28 choices of reacting atoms it relaxed 209 poses with the bonds half made, tried to climb from 32 of them to saddles, and drove the bonds from 20 other starts, and found 43 paths, repeats included. The choices were of these sorts: at an NH₂ bonded to one Al, with that group's own hydrogen; at an NH bonded to three Al, with that group's own hydrogen; at an NH₂ bonded to one Al, with the proton of a neighbour, an NH₂ bonded to one Al; at an NH bonded to three Al, with the proton of a neighbour, an NH₂ bonded to one Al; at an NH₂ bonded to one Al, with the proton of a neighbour, an NH bonded to three Al; at an NH bonded to three Al, with the proton of a neighbour, an NH bonded to three Al; at an NH bonded to three Al, with that group's own hydrogen, from a start that also touches an NH₂ bonded to one Al; at an NH₂ bonded to one Al, with that group's own hydrogen, from a start that also touches an NH bonded to three Al; and 2 more. A second learned potential made 188 further searches for saddles and relaxed 200 poses of the adsorbed gas. 10 of the lowest paths were then tried in DFT. The record gives one that runs downhill from the gas if there is one, and otherwise the lowest, preferring those without side reactions. Each saddle has a negative curvature in DFT, and was followed down on both sides. A lower path, or another reaction altogether, may exist. Any barrier between the gas and the path's start wasn't searched for in DFT.", "zero_point_terms": "They are harmonic, from the vibrations of 19 atoms at and around the reacting bonds, with all the others held. Each is for r²SCAN+rVV10's own states, and needn't suit a method whose value is between others. None is given for a value whose free molecule isn't wholly among those atoms.", "warnings": "The optimiser's points go through the program's interface for dynamics, which can warn of a trajectory's energy whenever the search jumps to an unrelated structure. A real change of electronic state at a given structure shows against its single point, and is then listed as a doubt."}, "known_errors": ["This sort of step missed our check against measurements. Against 4 measured apparent activation energies, of silanes with silica's OH and of water with Al–CH₃, with zero-point terms added, r²SCAN+rVV10 was off by 0.27 eV on average (31% of their mean size), and too low in 2. On the same structures the error was 0.26 eV (30%) in HSE06-D3(BJ), 0.28 eV (33%) in rev-vdW-DF2, 0.48 eV (56%) in RPBE. Of 5 differences over 0.3 eV between those cases, r²SCAN+rVV10 had the right sign in 3, and was off by 0.45 eV (55%) on average. One reference was measured in supercritical CO₂, and one is our slope through two measured rates. No barrier of a metal precursor, or on a nitride, was checked. As a rough test of energies, one molecule's ligand exchanges in r²SCAN+rVV10 released this share of a whole cycle's measured heat, which includes the film's condensation: 72% for Al₂O₃.", "In 97 random steps of this kind, searched with one potential, a second search with twice the tries found a path more than 0.1 eV lower, or one with no barrier, in 16, where barriers averaged 0.9 eV. Three slower ones hadn't ended, and neither search can find a mechanism that wasn't among its routes.", "On our structures, mostly of non-metals, VASP's single points repeated 133 of r²SCAN+rVV10's barriers to 0.008 eV on average (1% of their mean size), and 159 reaction energies to 0.012 eV (1%). A finer k-mesh moved such values by under 0.01 eV on average (under 1%), and by 0.17 eV at most.", "Energies are electronic ones, extrapolated to no smearing, with no zero-point, thermal or entropy terms and no spin–orbit coupling. They hold for this slab and coverage, and the slab's size wasn't varied for this case."], "doubts": ["Some of these results are doubtful; see the notes after them."], "reacting_bonds": {"site_and_mechanism": "at an NH₂ bonded to one Al, with the proton of a neighbour, an NH₂ bonded to one Al", "bonds_to_form": ["H111–C156", "Mg145–N103"], "bonds_to_break": ["N109–H111"], "bonds_free_to_break_or_stay": ["Mg145–C156", "Mg145–C157", "Mg145–C158", "Mg145–C159", "Mg145–C160"]}, "outcome": "One saddle was found on the path. The path's largest rise is from the path's start to the products apart.", "values": [{"quantity": "barrier", "definition": "The energy of the saddle less that of the path's start.", "eV": {"r²SCAN+rVV10": 1.0, "HSE06-D3(BJ)": 1.07, "rev-vdW-DF2": 0.89, "RPBE": 0.82, "ωB97M-V": 1.14}, "agreement": "The slab's 4 methods with dispersion span 0.25 eV, or 25% of r²SCAN+rVV10's value.", "zero_point_term_to_add_eV": {"r²SCAN+rVV10": -0.11}}, {"quantity": "saddle's energy from the gas", "definition": "The energy of the saddle less that of the reactants apart. It's negative where the saddle lies below the gas's level.", "eV": {"r²SCAN+rVV10": -0.11, "HSE06-D3(BJ)": -0.26, "rev-vdW-DF2": -0.08, "RPBE": 1.54, "ωB97M-V": -0.04}, "agreement": "The slab's 4 methods with dispersion agree on the sign, and span 0.22 eV, or 200% of r²SCAN+rVV10's value. RPBE, without dispersion, has the opposite sign to r²SCAN+rVV10."}, {"quantity": "reverse barrier", "definition": "The energy of the saddle less that of the path's end.", "eV": {"r²SCAN+rVV10": 0.13, "HSE06-D3(BJ)": 0.19, "rev-vdW-DF2": 0.15, "RPBE": 0.27, "ωB97M-V": 0.34}, "agreement": "The slab's 4 methods with dispersion span 0.21 eV, or 162% of r²SCAN+rVV10's value.", "zero_point_term_to_add_eV": {"r²SCAN+rVV10": -0.08}}, {"quantity": "largest rise", "definition": "Each method's own largest rise from one state to a later one, between the reactants and the products, among the states that it calculated. In r²SCAN+rVV10 it's from the path's start to the products apart.", "eV": {"r²SCAN+rVV10": 1.32, "HSE06-D3(BJ)": 1.36, "rev-vdW-DF2": 1.09, "RPBE": 1.54, "ωB97M-V": 1.29}, "agreement": "The slab's 4 methods with dispersion span 0.27 eV, or 20% of r²SCAN+rVV10's value.", "zero_point_term_to_add_eV": {"r²SCAN+rVV10": -0.07}}, {"quantity": "adsorption energy", "definition": "The energy of the path's start less that of the reactants apart. It's negative where the gas binds, before it reacts. In that state a ligand has slipped on its centre (Mg145–C147, Mg145–C148, Mg145–C149, Mg145–C156 and Mg145–C160 parted). Only places near the reacting sites were searched.", "eV": {"r²SCAN+rVV10": -1.12, "HSE06-D3(BJ)": -1.33, "rev-vdW-DF2": -0.96, "RPBE": 0.72, "ωB97M-V": -1.18}, "agreement": "The slab's 4 methods with dispersion agree on the sign, and span 0.37 eV, or 33% of r²SCAN+rVV10's value. RPBE, without dispersion, has the opposite sign to r²SCAN+rVV10."}, {"quantity": "reaction energy", "definition": "The energy of the products apart less that of the reactants apart. It's negative where the step releases energy. The surface after was relaxed from this path's end, and may not be in its lowest form.", "eV": {"r²SCAN+rVV10": 0.2, "HSE06-D3(BJ)": 0.03, "rev-vdW-DF2": 0.13, "RPBE": 0.5, "ωB97M-V": 0.11}, "agreement": "The slab's 4 methods with dispersion agree on the sign, and span 0.17 eV, or 85% of r²SCAN+rVV10's value. RPBE, without dispersion, has the same sign as r²SCAN+rVV10."}, {"quantity": "reaction energy to the lowest product found", "definition": "The same equation's energy, to the lowest product of a separate search over sites and conformers, which a learned potential proposed and DFT relaxed. No path to that product was calculated. This case's series take this value. Its route or site, before it relaxed: at an NH bonded to three Al, with that group's own hydrogen, from a start that also touches an NH₂ bonded to one Al. In it N93 is bonded to Al76, Al78, Al87 and Mg145; N106 is bonded to H108, H107, Al88 and Mg145; Mg145 is bonded to N106, N93, C149, C150, C148 and C146.", "eV": {"r²SCAN+rVV10": -0.18, "HSE06-D3(BJ)": -0.42, "rev-vdW-DF2": -0.21, "RPBE": 0.35, "ωB97M-V": -0.32}, "agreement": "The slab's 4 methods with dispersion agree on the sign, and span 0.24 eV, or 133% of r²SCAN+rVV10's value. RPBE, without dispersion, has the opposite sign to r²SCAN+rVV10."}, {"quantity": "reaction energy before anything leaves", "definition": "The energy of the path's end less that of the reactants apart.", "eV": {"r²SCAN+rVV10": -0.25, "HSE06-D3(BJ)": -0.45, "rev-vdW-DF2": -0.22, "RPBE": 1.28, "ωB97M-V": -0.38}, "agreement": "The slab's 4 methods with dispersion agree on the sign, and span 0.23 eV, or 92% of r²SCAN+rVV10's value. RPBE, without dispersion, has the opposite sign to r²SCAN+rVV10."}, {"quantity": "desorption energy of what leaves", "definition": "The energy of the products apart less that of the path's end. It includes the surface's relaxation afterwards, and no barrier to it was searched for.", "eV": {"r²SCAN+rVV10": 0.45, "HSE06-D3(BJ)": 0.48, "rev-vdW-DF2": 0.35, "RPBE": -0.77, "ωB97M-V": 0.49}, "agreement": "The slab's 4 methods with dispersion agree on the sign, and span 0.14 eV, or 31% of r²SCAN+rVV10's value. RPBE, without dispersion, has the opposite sign to r²SCAN+rVV10.", "zero_point_term_to_add_eV": {"r²SCAN+rVV10": -0.04}}], "rate_constants": {"about": "log₁₀ of rates in s⁻¹ over one saddle at one site, by harmonic transition-state theory. Each takes its method's energies, and r²SCAN+rVV10's quantum vibrations of the atoms that the zero-point terms cover, with those under 50 cm⁻¹ raised to that. The spread is that of the methods with dispersion. It isn't the whole error, since tunnelling, other paths, anharmonic motion and the other atoms' entropy are left out. None is given where a barrier is too low for the theory, or from a molecule that the method binds by under 3kT. They haven't been checked against measurements, and aren't rates of growth or etching.", "tables": [{"of": "From the path's start over the saddle. The molecule can desorb instead, so this doesn't rank gases by how readily they react. The products lie above this saddle, so the whole step can be far slower.", "rates": [{"celsius": 100, "log10_per_second": {"r²SCAN+rVV10": 0.7, "HSE06-D3(BJ)": -0.2, "rev-vdW-DF2": 2.3, "RPBE": null, "ωB97M-V": -1.1}, "spread_in_decades": 3.4}, {"celsius": 200, "log10_per_second": {"r²SCAN+rVV10": 3.3, "HSE06-D3(BJ)": 2.6, "rev-vdW-DF2": 4.6, "RPBE": null, "ωB97M-V": 1.9}, "spread_in_decades": 2.7}, {"celsius": 300, "log10_per_second": {"r²SCAN+rVV10": 5.0, "HSE06-D3(BJ)": 4.4, "rev-vdW-DF2": 6.1, "RPBE": null, "ωB97M-V": 3.8}, "spread_in_decades": 2.3}, {"celsius": 400, "log10_per_second": {"r²SCAN+rVV10": 6.2, "HSE06-D3(BJ)": 5.7, "rev-vdW-DF2": 7.1, "RPBE": null, "ωB97M-V": 5.2}, "spread_in_decades": 1.9}]}, {"of": "Backwards from the path's end over the saddle. The molecule can desorb instead, so this doesn't rank gases by how readily they react.", "rates": [{"celsius": 100, "log10_per_second": {"r²SCAN+rVV10": 11.4, "HSE06-D3(BJ)": 10.7, "rev-vdW-DF2": 11.3, "RPBE": null, "ωB97M-V": 8.6}, "spread_in_decades": 2.8}, {"celsius": 200, "log10_per_second": {"r²SCAN+rVV10": 11.6, "HSE06-D3(BJ)": 11.0, "rev-vdW-DF2": 11.4, "RPBE": null, "ωB97M-V": 9.3}, "spread_in_decades": 2.3}, {"celsius": 300, "log10_per_second": {"r²SCAN+rVV10": 11.7, "HSE06-D3(BJ)": 11.2, "rev-vdW-DF2": 11.6, "RPBE": null, "ωB97M-V": 9.8}, "spread_in_decades": 1.9}, {"celsius": 400, "log10_per_second": {"r²SCAN+rVV10": 11.7, "HSE06-D3(BJ)": 11.3, "rev-vdW-DF2": 11.6, "RPBE": null, "ωB97M-V": 10.2}, "spread_in_decades": 1.5}]}]}, "states": {"about": "All of these are r²SCAN+rVV10's, unless a key names another method. An atom's number is its place in the cell, and a bonded neighbour is any atom within about 1.3 times the sum of the covalent radii, which at a saddle can be a mere contact. Energies count from the surface before the step, with any arriving gas far away. An imaginary wavenumber is from DFT's curvature along a direction that the optimiser's model gave, so its size is a lower limit. Stiff vibrations are the harmonic ones above 1300 cm⁻¹, of the atoms around the reacting bonds alone. A slab's gap and edges are those of the whole thin slab at its k-points, surface states and underside included, so they aren't the material's own. Where a molecule has no bound empty level, its LUMO is a state of its box. The dipole is the whole cell's, and is positive where its positive end is on top.", "in_order": [{"state": "the surface before the step", "is": "a minimum", "lengths_Å": {"N109–H111": 1.01}, "stiff_vibrations_per_cm": [1571, 1588, 3470, 3480, 3580, 3583], "bonded_neighbours_Å": {"N103": "H105 1.01, H104 1.02, Al87 1.83", "N109": "H111 1.01, H110 1.01, Al89 1.83", "H111": "N109 1.01"}, "bader_charges_e": {"N103": -1.55, "N109": -1.55, "H111": 0.35}, "gap_eV": {"r²SCAN+rVV10": 4.15, "HSE06-D3(BJ)": 4.92}, "band_edges_from_the_vacuum_eV": {"r²SCAN+rVV10": {"highest_filled": -5.27, "lowest_empty": -1.12}, "HSE06-D3(BJ)": {"highest_filled": -5.93, "lowest_empty": -1.01}}, "dipole_e_Å": 0.0}, {"state": "the arriving gas", "is": "a molecule of MgC₁₀H₁₀", "lengths_Å": {"Mg145–C156": 2.32, "Mg145–C157": 2.32, "Mg145–C158": 2.32, "Mg145–C159": 2.32, "Mg145–C160": 2.32}, "bonded_neighbours_Å": {"Mg145": "10 C at 2.32 to 2.32", "C156": "H161 1.08, C157 1.42, C160 1.42, Mg145 2.32", "C157": "H162 1.08, C156 1.42, C158 1.42, Mg145 2.32", "C158": "H163 1.08, C159 1.42, C157 1.42, Mg145 2.32", "C159": "H164 1.08, C160 1.42, C158 1.42, Mg145 2.32", "C160": "H165 1.08, C159 1.42, C156 1.42, Mg145 2.32"}, "bader_charges_e": {"Mg145": 1.71, "C156": -0.2, "C157": -0.2, "C158": -0.2, "C159": -0.2, "C160": -0.2}, "homo_lumo_gap_eV": {"r²SCAN+rVV10": 5.27, "HSE06-D3(BJ)": 5.42}}, {"state": "the path's start", "is": "a minimum", "energy_eV": -1.12, "lengths_Å": {"H111–C156": 2.13, "Mg145–N103": 2.12, "N109–H111": 1.03, "Mg145–C156": 3.31, "Mg145–C157": 2.78, "Mg145–C158": 2.26, "Mg145–C159": 2.58, "Mg145–C160": 3.2}, "bonded_neighbours_Å": {"N103": "H104 1.02, H105 1.03, Al87 1.87, Mg145 2.12", "N109": "H110 1.02, H111 1.03, Al89 1.86, Mg145 2.10", "H111": "N109 1.03", "Mg145": "N109 2.10, N103 2.12, C158 2.26, C146 2.28, C159 2.58, C150 2.61", "C156": "H161 1.09, C157 1.41, C160 1.41", "C157": "H162 1.08, C156 1.41, C158 1.42", "C158": "H163 1.08, C157 1.42, C159 1.43, Mg145 2.26", "C159": "H164 1.08, C160 1.40, C158 1.43, Mg145 2.58", "C160": "H165 1.08, C159 1.40, C156 1.41"}, "bader_charges_e": {"N103": -1.62, "N109": -1.64, "H111": 0.39, "Mg145": 1.7, "C156": -0.14, "C157": -0.14, "C158": -0.31, "C159": -0.16, "C160": -0.09, "sum over the atoms from the gas": 0.08}, "gap_eV": {"r²SCAN+rVV10": 2.82, "HSE06-D3(BJ)": 3.27}, "dipole_e_Å": -0.82, "other_bonds_since_the_reactants": "N109–Mg145 formed, and Mg145–C147, Mg145–C148 and Mg145–C149 parted"}, {"state": "the saddle", "is": "a saddle", "energy_eV": -0.11, "lengths_Å": {"H111–C156": 1.23, "Mg145–N103": 2.09, "N109–H111": 1.66, "Mg145–C156": 3.13, "Mg145–C157": 2.72, "Mg145–C158": 2.52, "Mg145–C159": 2.94, "Mg145–C160": 3.32}, "angles_deg": {"N109–H111–C156": 163, "Mg145–C156–H111": 48, "C156–Mg145–N103": 124, "C157–Mg145–N103": 106, "C158–Mg145–N103": 116, "C159–Mg145–N103": 146, "C160–Mg145–N103": 149}, "imaginary_wavenumber_per_cm": 374, "bonded_neighbours_Å": {"N103": "H104 1.02, H105 1.03, Al87 1.88, Mg145 2.09", "N109": "H110 1.02, Al89 1.81, Mg145 1.99", "H111": "C156 1.23", "Mg145": "N109 1.99, N103 2.09, C146 2.26, C158 2.52", "C156": "H161 1.09, H111 1.23, C157 1.46, C160 1.46", "C157": "H162 1.08, C158 1.37, C156 1.46", "C158": "H163 1.08, C157 1.37, C159 1.45, Mg145 2.52", "C159": "H164 1.08, C160 1.37, C158 1.45", "C160": "H165 1.08, C159 1.37, C156 1.46"}, "bader_charges_e": {"N103": -1.61, "N109": -1.83, "H111": 0.25, "Mg145": 1.7, "C156": -0.15, "C157": -0.12, "C158": -0.19, "C159": -0.08, "C160": -0.06}, "gap_eV": {"r²SCAN+rVV10": 3.39, "HSE06-D3(BJ)": 3.92}, "dipole_e_Å": -0.37, "other_bonds_since_the_reactants": "N109–Mg145 formed, and Mg145–C148 and Mg145–C149 parted"}, {"state": "the path's end", "is": "a minimum", "energy_eV": -0.25, "lengths_Å": {"H111–C156": 1.1, "Mg145–N103": 2.08, "N109–H111": 2.72, "Mg145–C156": 3.42, "Mg145–C157": 2.78, "Mg145–C158": 2.63, "Mg145–C159": 3.16, "Mg145–C160": 3.56}, "bonded_neighbours_Å": {"N103": "H104 1.02, H105 1.02, Al87 1.88, Mg145 2.08", "N109": "H110 1.01, Al89 1.79, Mg145 1.94", "H111": "C156 1.10", "Mg145": "N109 1.94, N103 2.08, C146 2.28, C158 2.63, C147 2.65", "C156": "H111 1.10, H161 1.10, C160 1.49, C157 1.49", "C157": "H162 1.08, C158 1.36, C156 1.49", "C158": "H163 1.08, C157 1.36, C159 1.46, Mg145 2.63", "C159": "H164 1.08, C160 1.35, C158 1.46", "C160": "H165 1.08, C159 1.35, C156 1.49"}, "bader_charges_e": {"N103": -1.6, "N109": -1.92, "H111": 0.06, "Mg145": 1.7, "C156": 0.01, "C157": -0.1, "C158": -0.15, "C159": -0.05, "C160": -0.05}, "gap_eV": {"r²SCAN+rVV10": 2.73, "HSE06-D3(BJ)": 3.67}, "dipole_e_Å": -0.1, "other_bonds_since_the_reactants": "N109–Mg145 formed, and Mg145–C148, Mg145–C149 and Mg145–C150 parted"}, {"state": "the surface after the step", "is": "a minimum", "lengths_Å": {"Mg145–N103": 2.12}, "stiff_vibrations_per_cm": [1602, 3411, 3475, 3515], "bonded_neighbours_Å": {"N103": "H105 1.02, H104 1.02, Al87 1.88, Mg145 2.12", "N109": "H110 1.02, Al89 1.79, Mg145 1.95", "Mg145": "N109 1.95, N103 2.12, C150 2.36, C146 2.36, C147 2.39, C149 2.39, C148 2.41"}, "bader_charges_e": {"N103": -1.59, "N109": -1.94, "Mg145": 1.7}, "gap_eV": {"r²SCAN+rVV10": 3.41, "HSE06-D3(BJ)": 4.1}, "band_edges_from_the_vacuum_eV": {"r²SCAN+rVV10": {"highest_filled": -5.35, "lowest_empty": -1.93}, "HSE06-D3(BJ)": {"highest_filled": -5.88, "lowest_empty": -1.78}}, "dipole_e_Å": -0.39, "other_bonds_since_the_reactants": "N109–Mg145 formed"}, {"state": "the leaving gas", "is": "a molecule of C₅H₆", "lengths_Å": {"H111–C156": 1.1}, "bonded_neighbours_Å": {"H111": "C156 1.10", "C156": "H161 1.10, H111 1.10, C160 1.50, C157 1.50", "C157": "H162 1.08, C158 1.35, C156 1.50", "C158": "H163 1.08, C157 1.35, C159 1.46", "C159": "H164 1.08, C160 1.35, C158 1.46", "C160": "H165 1.08, C159 1.35, C156 1.50"}, "bader_charges_e": {"H111": 0.03, "C156": 0.02, "C157": -0.05, "C158": -0.04, "C159": -0.04, "C160": -0.05}, "homo_lumo_gap_eV": {"r²SCAN+rVV10": 4.15, "HSE06-D3(BJ)": 5.0}}]}, "structures": {"about": "Positions in Å of the reacting groups and the atoms that hold them, with the vacuum along +z. The slab is periodic in its plane, so two bonded atoms may be printed a cell apart. The minima and saddles are r²SCAN+rVV10's.", "the path's start": "Al87 0.59 8.80 17.55; Al89 3.36 10.22 17.52; N103 0.77 8.64 19.40; H104 -0.11 8.95 19.81; H105 0.85 7.67 19.74; N109 3.69 9.90 19.33; H110 4.63 9.55 19.50; H111 3.71 10.82 19.81; Mg145 2.30 9.23 20.75; C146 2.92 7.31 21.80; C147 2.74 6.38 20.75; C148 1.42 5.89 20.82; C149 0.77 6.53 21.90; C150 1.69 7.40 22.51; H151 3.87 7.72 22.12; H152 3.50 6.06 20.05; H153 0.97 5.13 20.19; H154 -0.25 6.36 22.23; H155 1.52 7.98 23.41; C156 3.31 12.34 21.25; C157 1.97 11.93 21.34; C158 1.89 10.85 22.26; C159 3.21 10.60 22.73; C160 4.07 11.51 22.12; H161 3.71 13.16 20.67; H162 1.12 12.38 20.85; H163 0.98 10.45 22.68; H164 3.48 9.88 23.50; H165 5.14 11.59 22.29", "the saddle": "Al87 0.59 8.80 17.53; Al89 3.37 10.21 17.58; N103 0.73 8.62 19.39; H104 -0.14 8.98 19.79; H105 0.75 7.65 19.73; N109 3.69 9.81 19.32; H110 4.68 9.67 19.52; H111 3.60 11.21 20.19; Mg145 2.36 9.10 20.61; C146 2.77 7.35 21.98; C147 2.68 6.41 20.91; C148 1.37 5.90 20.90; C149 0.64 6.51 21.94; C150 1.49 7.41 22.60; H151 3.69 7.77 22.37; H152 3.49 6.12 20.27; H153 0.99 5.13 20.23; H154 -0.39 6.32 22.19; H155 1.24 7.98 23.48; C156 3.38 12.02 21.10; C157 1.98 11.69 21.36; C158 1.93 10.80 22.42; C159 3.27 10.64 22.94; C160 4.13 11.41 22.20; H161 3.66 13.00 20.71; H162 1.14 12.04 20.77; H163 1.04 10.36 22.83; H164 3.54 10.01 23.78; H165 5.19 11.50 22.35", "the path's end": "Al87 0.59 8.80 17.52; Al89 3.37 10.20 17.59; N103 0.70 8.61 19.39; H104 -0.16 8.99 19.78; H105 0.69 7.64 19.73; N109 3.72 9.61 19.26; H110 4.67 9.77 19.56; H111 3.72 12.12 20.32; Mg145 2.38 9.03 20.54; C146 2.67 7.38 22.08; C147 2.64 6.44 21.02; C148 1.34 5.90 20.95; C149 0.56 6.50 21.97; C150 1.37 7.41 22.66; H151 3.57 7.82 22.51; H152 3.48 6.16 20.40; H153 0.99 5.13 20.27; H154 -0.48 6.29 22.18; H155 1.08 7.98 23.54; C156 3.28 12.24 21.32; C157 1.93 11.63 21.43; C158 1.93 10.76 22.47; C159 3.27 10.72 23.06; C160 4.07 11.57 22.39; H161 3.22 13.33 21.48; H162 1.09 11.91 20.81; H163 1.07 10.21 22.84; H164 3.54 10.10 23.91; H165 5.11 11.78 22.60"}, "notes_on_the_results": {"doubts": ["The path starts where Mg145–C148, Mg145–C149, Mg145–C156 and Mg145–C160 parted already. No path up to there was converged, so a higher saddle may come first."]}, "run_times": ["search for the step's paths with the learned potential PET-MAD and D3(BJ) (165 atoms): 7,741 s on 16 vCPUs (AMD EPYC).", "first guesses at the step's saddles with the learned potential PET-MAD and D3(BJ) (165 atoms): 866 s on 16 vCPUs (AMD EPYC).", "searches for saddles and their ends with a learned potential, and not DFT, 3 runs (165 atoms): 27 to 409 s each on one shared H100.", "turning groups about their bonds, with no energies: 4 s on 4 vCPUs (AMD EPYC).", "relaxations with a learned potential, and not DFT, 2 runs (154 to 165 atoms): 38 to 56 s each on one shared H100.", "checks of the proposed structures with the learned potential PET-MAD and D3(BJ), 2 runs (165 atoms): 130 to 769 s each on 8 vCPUs (AMD EPYC).", "r²SCAN+rVV10 relaxation in our DFT code, with the learned potential PET-MAD choosing the steps, 10 runs (144 to 165 atoms): 37 to 258 s each on 16 vCPUs (AMD EPYC, Intel Xeon).", "r²SCAN+rVV10 single point in our DFT code, with a search for lower electronic states, 13 runs (144 to 165 atoms): 50 to 180 s each on 16 vCPUs (AMD EPYC, Intel Xeon).", "r²SCAN+rVV10 relaxation of a molecule in our DFT code, with the learned potential PET-MAD choosing the steps, 3 runs (11 to 21 atoms): 17 to 48 s each on 8 vCPUs (AMD EPYC, Intel Xeon).", "r²SCAN+rVV10 single point of a molecule in our DFT code, with a search for lower electronic states, 3 runs (11 to 21 atoms): 32 to 55 s each on 8 vCPUs (AMD EPYC, Intel Xeon).", "r²SCAN+rVV10 search for saddles and their ends in our DFT code, with the learned potential PET-MAD choosing the steps, 3 runs (165 atoms): 1,179 to 2,772 s each on 16 vCPUs (AMD EPYC, Intel Xeon).", "search for the lowest product with the learned potential PET-MAD and D3(BJ) (165 atoms): 613 s on 16 vCPUs (Intel Xeon).", "rev-vdW-DF2 single point in our DFT code, with a search for lower electronic states, 2 runs (144 to 154 atoms): 39 to 59 s each on 16 vCPUs (AMD EPYC, Intel Xeon).", "RPBE single point in our DFT code, with a search for lower electronic states, 2 runs (144 to 154 atoms): 25 to 37 s each on 16 vCPUs (AMD EPYC, Intel Xeon).", "HSE06-D3(BJ) single point in our DFT code, with a search for lower electronic states (154 atoms): 15 s on one H100.", "ωB97M-V single point in our DFT code, with a search for lower electronic states (154 atoms): 28 s on one H100.", "rev-vdW-DF2 single point of a molecule in our DFT code, with a search for lower electronic states, 2 runs (11 to 21 atoms): 21 to 42 s each on 8 vCPUs (AMD EPYC).", "RPBE single point of a molecule in our DFT code, with a search for lower electronic states, 2 runs (11 to 21 atoms): 12 to 18 s each on 8 vCPUs (AMD EPYC).", "HSE06-D3(BJ) single point of a molecule in our DFT code, with a search for lower electronic states (21 atoms): 9 s on one H200.", "ωB97M-V single point of a molecule in our DFT code, with a search for lower electronic states (21 atoms): 17 s on one H200.", "HSE06-D3(BJ) single point of a molecule in our DFT code, with a search for lower electronic states (11 atoms): 24 s on 8 vCPUs (AMD EPYC).", "ωB97M-V single point of a molecule in our DFT code, with a search for lower electronic states (11 atoms): 61 s on 8 vCPUs (AMD EPYC).", "HSE06-D3(BJ) single point in our DFT code, with a search for lower electronic states (144 atoms): 16 s on one H200.", "ωB97M-V single point in our DFT code, with a search for lower electronic states (144 atoms): 25 s on one H200.", "rev-vdW-DF2 single points on 4 structures in our DFT code, with a search for lower electronic states (165 atoms): 205 s on 16 vCPUs (AMD EPYC).", "RPBE single points on 4 structures in our DFT code, with a search for lower electronic states (165 atoms): 231 s on 16 vCPUs (Intel Xeon).", "HSE06-D3(BJ) single points on 4 structures in our DFT code, with a search for lower electronic states (165 atoms): 47 s on one H100.", "ωB97M-V single points on 4 structures in our DFT code, with a search for lower electronic states (165 atoms): 103 s on one H100.", "r²SCAN+rVV10 force constants by finite differences in our DFT code, 5 runs (144 to 165 atoms): 328 to 2,327 s each on 16 vCPUs (AMD EPYC, AMD EPYC 9755, Intel Xeon).", "r²SCAN+rVV10 force constants by finite differences in our DFT code, 2 runs (11 to 21 atoms): 313 to 420 s each on 8 vCPUs (AMD EPYC, AMD EPYC 9755)."]}